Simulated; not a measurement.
{"property": "formation energy and charge levels of a defect in a 2D semiconductor or insulator", "host": "monolayer antimonene (buckled honeycomb)", "formula": "Sb", "defect": "Si on a site of Sb", "symbol": "Si_Sb", "series": ["Atoms on a site of Sb, in monolayer antimonene, with what is put in changing", "Monolayers with Si on the site of an atom, with the host changing"], "method": "Plane-wave PAW DFT in our DFT code, on a free-standing monolayer that repeats only in its plane, with no symmetry and no vibrations. r²SCAN+rVV10 made 66 rough relaxations in a cell of 24 sites at one k-point, from different sites, remade bonds, random moves and net spins, and from the lowest neutral shapes among 120 relaxations in a learned potential. The search had no starts from the learned potential PET-MAD. In 3,051 other cases its starts gave a neutral form over 0.1 eV (4% of a typical gap) below the other first starts' in 1.0%, and such a form of another defect in 2.4%. That test covered only neutral states. r²SCAN+rVV10 relaxed the lowest few at each charge in the main cell of 72 sites at Γ, and HSE06, which has no dispersion here, relaxed the lowest few of those, and each charge's shape at the next. r²SCAN+rVV10 also tried HSE06's lowest. rev-vdW-DF2 relaxed only r²SCAN+rVV10's lowest, or failing that HSE06's. Each of these three functionals has its own lattice, which is held. Forces were brought under 0.025 eV/Å. The charges from −2 to +2 were tried. The screened hybrid is a single point on HSE06's structure. It is r²SCAN with a share of exact exchange that follows the sheet's calculated screening, from 7% at short range to 100% at long range. Spin–orbit coupling is only in the values that name it, which are single points with any moment along the normal. Each listed charge's lowest state in the main cell was tested by our DFT code's search for lower electronic states. A charged cell is corrected to a lone defect by our own form of the dielectric-slab correction (after Komsa and others, Phys. Rev. X 4, 031044), with r²SCAN+rVV10's static polarisabilities and the far atoms' potentials.", "lab_check_and_known_error": "This kind missed its lab check for levels, sites and ionisation energies, and passed it for the type of doping. The levels were measured by tunnelling in Mo and W dichalcogenides on substrates, while these sheets are free, and are themselves uncertain by 0.1 to 0.35 eV. With spin–orbit shifts added, HSE06's one-electron levels missed 21 measured depths by 0.30 eV on average (14% of the gap, against a mark of 10%), mostly by being shallower, and ordered 87% of clearly different pairs rightly. Its charge transition levels missed 12 by 0.29 eV (15%), the screened hybrid's by 0.27 (14%), and both ordered only 55% rightly. HSE06 had the measured type of doping in 24 of 26 cases, and the site, shape or spin in 10 of 14, some of them measured on thicker crystals, and two hosts' ionisation energies missed by 3% on average. Before doubtful measurements were set aside those were 25 of 29, 10 of 15 and, for three hosts, 6%. No formation energy was checked against a measurement. In r²SCAN+rVV10, and mostly in Mo and W dichalcogenides, a cell about twice as large moved formation energies and levels by 0.02 eV on average (under 1% of the mean energy or gap), though a shallow carrier's can move by 0.2. In that functional VASP repeated 49 formation energies to 0.02 eV on average (0.7% of their mean size), and 99 levels to under 0.01 eV (0.3% of the gap). In 59 cases from across this kind, a search with three times the starts found an HSE06 state that was over 0.1 eV lower (4% of a typical gap) at 10 of 195 charges, by up to 0.85 eV, though at none in a Mo or W dichalcogenide.", "definitions": "A defect counts as named while its guests stay near their sites and no other atom leaves its own by most of a bond. Other defects of the same atoms, such as swaps, weren't searched in full. Charge transition levels are thermodynamic, between the lowest shapes and spins found at each charge, and include the weakly screened energy of charging a sheet in vacuum. Of the band gaps, only the screened hybrid's and G₀W₀'s have that energy too, so a level just beyond another method's edge (a negative depth) can be inside a free sheet's gap. The screened hybrid's depths can be a few tenths of an eV too large, as its gap is mostly wider than G₀W₀'s and lacks spin–orbit coupling. A substrate or a dielectric would narrow the gap, and make donors and acceptors shallower. A carrier spreads over the cell if its mean weight on the outer half of the atoms is over 60% of that on all. A charge that is only such a carrier isn't counted, and a method that doesn't hold a charge has no value for its levels. A defect that is positive at mid-gap acts as a donor, and one that is negative as an acceptor, while a neutral one may still be a deep trap. There two charges are given where a level lies within 0.1 eV, and a neutral defect's spread carrier counts as given up. The screening length is 2π times the in-plane polarisability. One-electron levels are Kohn–Sham eigenvalues above that method's valence band, aligned by the far atoms with no charge correction. They're among the ten bands on either side of the last filled one, less those that spread over the cell. Without spin or spin–orbit coupling each holds two electrons. HSE06's solid reservoirs have r²SCAN+rVV10's cells, which are scaled to its own minimum unless they hold layers, chains or molecules. In a limit that is rich in one of the host's elements, the monolayer sets the other's, and no further compound is considered. A method in which the monolayer is unstable against its elements has no such limits. Heights count from the bent sheet, and nearest atoms are in Å from the defect's middle, with z along the normal. Moments are Hirshfeld's. A small v is a vacancy.", "notes": ["At the charge +2, r²SCAN+rVV10 didn't hold a further hole at the defect.", "At the charge -2, r²SCAN+rVV10 didn't hold a further electron at the defect."], "host_values": {"lattice_constants_Å": {"HSE06": [4.08], "r²SCAN+rVV10": [4.071], "rev-vdW-DF2": [4.098]}, "bonds_in_HSE06_Å": {"Sb–Sb": [2.85]}, "band_gap_eV": {"HSE06": 1.8, "screened hybrid": 2.53, "r²SCAN+rVV10": 1.5, "rev-vdW-DF2": 1.22, "r²SCAN+rVV10 with spin–orbit coupling": 1.23, "G₀W₀ from r²SCAN, on HSE06's structure": 2.48}, "valence_band_from_the_vacuum_eV": {"HSE06": -5.24, "screened hybrid": -5.63, "r²SCAN+rVV10": -5.07, "rev-vdW-DF2": -4.96, "r²SCAN+rVV10 with spin–orbit coupling": -4.8}, "static_screening_length_in_r²SCAN+rVV10_Å": 31.1}, "formation_energy_when_neutral_eV": {"from diamond-structure Si and solid Sb (R-3m)": {"HSE06": 1.31, "r²SCAN+rVV10": 1.25, "rev-vdW-DF2": 1.23}, "with Sb from the monolayer itself": {"HSE06": 1.37, "r²SCAN+rVV10": 1.44, "rev-vdW-DF2": 1.42}}, "charge_with_the_Fermi_level_at_mid_gap": {"HSE06": "0", "screened hybrid": "0", "r²SCAN+rVV10": "0", "rev-vdW-DF2": "0"}, "charges_stable_within_the_gap": {"HSE06": [0, -1], "screened hybrid": [1, 0, -1]}, "charge_transition_levels": [{"transition": "(+1/0)", "from_the_vacuum_eV": {"HSE06": -5.29, "screened hybrid": -5.38, "r²SCAN+rVV10": -5.33, "rev-vdW-DF2": -5.22, "r²SCAN+rVV10 with spin–orbit coupling": -5.31}, "above_the_valence_band_eV": {"HSE06": -0.05, "screened hybrid": 0.25, "r²SCAN+rVV10": -0.26, "rev-vdW-DF2": -0.27, "r²SCAN+rVV10 with spin–orbit coupling": -0.51}, "below_the_conduction_band_eV": {"HSE06": 1.85, "screened hybrid": 2.28, "r²SCAN+rVV10": 1.76, "rev-vdW-DF2": 1.49, "r²SCAN+rVV10 with spin–orbit coupling": 1.74}}, {"transition": "(0/-1)", "from_the_vacuum_eV": {"HSE06": -3.99, "screened hybrid": -3.98, "r²SCAN+rVV10": -3.99, "rev-vdW-DF2": -4.12, "r²SCAN+rVV10 with spin–orbit coupling": -4.0}, "above_the_valence_band_eV": {"HSE06": 1.25, "screened hybrid": 1.65, "r²SCAN+rVV10": 1.08, "rev-vdW-DF2": 0.83, "r²SCAN+rVV10 with spin–orbit coupling": 0.8}, "below_the_conduction_band_eV": {"HSE06": 0.55, "screened hybrid": 0.88, "r²SCAN+rVV10": 0.42, "rev-vdW-DF2": 0.39, "r²SCAN+rVV10 with spin–orbit coupling": 0.43}}], "agreement_of_the_methods": "HSE06, r²SCAN+rVV10 and rev-vdW-DF2 agree on the sign of the formation energy from the elements, and span 0.08 eV, or 6% of the largest. HSE06, screened hybrid, r²SCAN+rVV10 and rev-vdW-DF2 agree on its charge at mid-gap. From the vacuum, the 4 functionals' (+1/0) levels span 0.16 eV, or 9% of HSE06's gap. From the vacuum, the 4 functionals' (0/-1) levels span 0.14 eV, or 8% of HSE06's gap.", "states": [{"charge": 1, "method": "HSE06", "net_spin_μB": 0, "structure": "One Si lies 1.04 Å inwards from a site of Sb, with 3 Sb at 2.54 Å. The sheet bends by 0.2 Å across the cell.", "Bader_charges_e": ["Si +0.07"], "one_electron_levels_in_the_gap_eV": {"HSE06": ["0.66: empty, 60% on Sb, 40% on Si", "1.68: empty, 95% on Sb, 5% on Si"], "r²SCAN+rVV10 with spin–orbit coupling": ["0.07 (×2): empty", "1.13 (×2): empty"]}, "charge_correction_eV": 0.61, "nearest_atoms": ["Si 0.00 0.00 -0.41", "Sb -2.14 -1.23 -1.04", "Sb 0.00 2.47 -1.00", "Sb 2.14 -1.23 -1.02", "Sb -2.08 3.50 0.67", "Sb 4.08 0.05 0.64", "Sb 1.99 -3.56 0.63", "Sb -4.08 0.04 0.63", "Sb 2.09 3.51 0.65", "Sb -2.00 -3.57 0.59"]}, {"charge": 0, "method": "HSE06", "net_spin_μB": 1, "structure": "One Si lies 0.64 Å inwards from a site of Sb, with 3 Sb at 2.60 Å. The sheet bends by 0.2 Å across the cell.", "largest_moments_μB": ["Si 0.51", "Sb 0.11", "Sb 0.11", "Sb 0.11"], "Bader_charges_e": ["Si +0.03"], "one_electron_levels_in_the_gap_eV": {"HSE06": ["0.00: up, filled, 66% on Sb, 34% on Si", "1.26: down, empty, 62% on Sb, 38% on Si"], "r²SCAN+rVV10 with spin–orbit coupling": ["0.69: empty"]}, "nearest_atoms": ["Si 0.00 0.00 0.00", "Sb -2.07 -1.19 -1.03", "Sb 2.07 -1.19 -1.04", "Sb 0.00 2.38 -1.04", "Sb -2.03 3.48 0.65", "Sb 2.00 -3.49 0.65", "Sb 4.03 0.01 0.65", "Sb 2.03 3.48 0.65", "Sb -2.00 -3.49 0.65", "Sb -4.03 0.01 0.65"]}, {"charge": -1, "method": "HSE06", "net_spin_μB": 0, "structure": "One Si lies 0.09 Å inwards from a site of Sb, with 3 Sb at 2.68 Å.", "Bader_charges_e": ["Si +0.03"], "one_electron_levels_in_the_gap_eV": {"HSE06": ["0.48: filled, 59% on Sb, 41% on Si"], "r²SCAN+rVV10 with spin–orbit coupling": ["0.23 (×2): filled"]}, "charge_correction_eV": 0.63, "nearest_atoms": ["Si 0.00 0.00 0.66", "Sb -1.91 -1.10 -0.86", "Sb 1.91 -1.10 -0.87", "Sb 0.00 2.21 -0.86", "Sb 2.01 -3.45 0.75", "Sb 3.99 -0.02 0.75", "Sb 1.98 3.47 0.76", "Sb -2.01 -3.45 0.75", "Sb -4.00 -0.01 0.75", "Sb -1.99 3.47 0.75"]}], "lowest_neutral_shapes_of_the_search": [{"method": "r²SCAN+rVV10, roughly, in the small cell", "above_the_lowest_eV": 0.0, "net_spin_μB": 1, "structure": "One Si lies 0.61 Å inwards from a site of Sb, with 3 Sb at 2.60 Å."}, {"method": "r²SCAN+rVV10, roughly, in the small cell", "above_the_lowest_eV": 1.2, "net_spin_μB": 1, "structure": "One Sb lies 0.56 Å outwards and 1.15 Å sideways from a site of Sb, with 1 Si at 2.52 Å and 2 Sb at 2.89 and 2.98 Å. From it, that site's other neighbours are 1 Sb at 4.32 Å. One Si lies 0.41 Å inwards and 1.38 Å sideways from a site of Sb, with 3 Sb at 2.52, 2.64 and 2.68 Å. From it, that site's other neighbours are 1 Sb at 4.26 Å. Those two sites are 2.86 Å apart. The sheet bends by 0.3 Å across the cell."}, {"method": "r²SCAN+rVV10, roughly, in the small cell", "above_the_lowest_eV": 1.34, "net_spin_μB": 1, "structure": "One Sb lies 0.50 Å outwards and 1.04 Å sideways from a site of Sb, with 1 Si at 2.65 Å and 2 Sb at 2.79 and 2.99 Å. From it, that site's other neighbours are 1 Sb at 4.35 Å. One Si lies 0.96 Å inwards and 0.30 Å sideways from a site of Sb, with 3 Sb at 2.58 and 2.65 (×2) Å. Those two sites are 2.85 Å apart. Of the host's atoms, these have drawn together: Sb–Sb from 4.07 to 2.98 Å. Of the host's atoms, these have drawn apart: Sb–Sb from 2.86 to 4.30 Å. The sheet bends by 0.4 Å across the cell."}], "run_times": ["r²SCAN+rVV10 single point in our DFT code (24 atoms): 11 s on 4 vCPUs (AMD EPYC).", "r²SCAN+rVV10 rough relaxations of the search, up to eight in turn, in our DFT code, 14 runs (24 atoms): 42 to 1,611 s each on 4 vCPUs (AMD EPYC 9755).", "relaxations with a learned potential, and not DFT (24 atoms): 2 s on one shared H100.", "r²SCAN+rVV10 single point in our DFT code, 5 runs (72 atoms): 31 to 156 s each on 16 vCPUs (AMD EPYC, AMD EPYC 9755).", "r²SCAN+rVV10 relaxation in our DFT code, 6 runs (72 atoms): 141 to 656 s each on 16 vCPUs (AMD EPYC 9755, Intel Xeon 6975P-C).", "HSE06 single point in our DFT code (72 atoms): 15 s on one H200.", "HSE06 relaxation in our DFT code, 7 runs (72 atoms): 13 to 27 s each on one H100.", "HSE06 search for a lower electronic state in our DFT code, 3 runs (72 atoms): 26 to 40 s each on one H100.", "r²SCAN+rVV10 search for a lower electronic state in our DFT code, 3 runs (72 atoms): 202 to 374 s each on 16 vCPUs (AMD EPYC 9755, Intel Xeon 6975P-C).", "screened hybrid single point in our DFT code (72 atoms): 30 s on one H200.", "screened hybrid single point with a search for a lower electronic state in our DFT code, 3 runs (72 atoms): 53 to 90 s each on one H100.", "rev-vdW-DF2 single point in our DFT code (72 atoms): 29 s on 16 vCPUs (AMD EPYC).", "rev-vdW-DF2 relaxation with a search for a lower electronic state in our DFT code, 3 runs (72 atoms): 88 to 263 s each on 16 vCPUs (AMD EPYC 9755, Intel Xeon 6975P-C).", "r²SCAN+rVV10 spin–orbit single point in our DFT code (72 atoms): 15 s on one H200.", "r²SCAN+rVV10 spin–orbit single point with a search for a lower electronic state in our DFT code, 3 runs (72 atoms): 12 to 28 s each on one H100."]}